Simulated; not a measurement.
{"title": "On β-ZrF₄(100) with one added ZrF₄ unit, one Zr atom takes 2 THF", "sort": "ligand addition", "process": "A model of a step in thermal atomic layer etching. Materials and reagents are varied systematically, so this pair needn't be a known or workable etch.", "surface": "β-ZrF₄(100) with one added ZrF₄ unit. The reacting atom is the added Zr. As prepared it has 6 F as neighbours, of which 2 F are terminal. But the starting surface here is a rebuilt form that a search found, 0.06 eV below the prepared one in r²SCAN+rVV10, in which the Zr atom has 6 F as neighbours.", "notation": "Each energy is that of its equation's right side less the left, so it's negative where energy is released. What isn't in square brackets is a gas. THF is tetrahydrofuran.", "series": [{"series": "On fluorides and fluorinated surfaces, a metal atom takes 2 THF", "what_changes": "the surface", "here": "β-ZrF₄(100) with one added ZrF₄ unit"}, {"series": "On β-ZrF₄(100) with one added ZrF₄ unit, one Zr atom takes 2 of a neutral base", "what_changes": "the ligand", "here": "THF"}, {"series": "On β-ZrF₄(100) with one added ZrF₄ unit, one Zr atom takes one THF after another", "what_changes": "their number", "here": 2}], "method": {"slab": "The slab was cut from the crystal, at r²SCAN+rVV10's lattice, as a stoichiometric and nonpolar one whose ending the learned potential PET-MAD chose. Both its sides were relaxed in r²SCAN+rVV10 before its lowest atoms were held. One formula unit was then put on top, in the lowest place that the potential found, as a model of a rough surface. A search with that potential then led to a lower form of its top, which DFT confirmed and relaxed. For this record DFT relaxed all but the 54 held atoms of the slab's 165 (Zr₃₃F₁₃₂), in a periodic cell of 12.59 by 12.59 Å at 75° (1.54 nm²) that is 35 Å high.", "dft": "Plane-wave PAW DFT in our DFT code, with a cutoff of 570 eV (around which the plane waves fade out), the Γ point alone, Gaussian smearing of 0.02 eV and a dipole correction. Each gas is one molecule in a box, at the same cutoff. Structures were converged on r²SCAN+rVV10's own forces, to 0.03 eV/Å unless a doubt says otherwise, by our optimiser, in which a learned potential only chooses the next point. Each energy is then a single point with a search for lower electronic states, magnetic ones included. The values in HSE06-D3(BJ), rev-vdW-DF2, RPBE and ωB97M-V are such single points on r²SCAN+rVV10's structures, and not those methods' own minima or saddles. RPBE has no dispersion term, so can put a state that dispersion binds, as it does a large adsorbed molecule, far too high.", "search": "Each changed surface was searched with the potential PET-MAD-S 1.6, learned from r²SCAN without spin, with D3(BJ) added, in 144 to 528 relaxations from random starts, short hot dynamics, ligands placed anew and hops of anions. Only forms in which every ligand is whole and bonded to the reacting atom, and no other metal atom has moved by over 1.6 Å, were counted. Those counts include a deeper search, from new starts and with more moves of anions, for the surface with 2 THF on its Zr atom and the surface without its Zr atom and 4 F. The vacancy was also searched without the limit on moves, which gained 0.1 eV at most. More starts were then made from these states' forms and their relatives' (with other ligands, or more or fewer, on this slab or a like one), and most were first relaxed and ranked with a second learned potential. Such a start led DFT to the given form of [the starting surface]. This record's counts and times leave out that ranking, and the starts that weren't kept. Molecules' shapes and spins were searched with the learned potential OrbMol-v2. DFT relaxed the lowest one or few of each, and its own lowest is given. A lower form may exist.", "crystal": "The bulk crystal is ZrF₄ in the space group C2/c, relaxed in r²SCAN+rVV10, with a 3×3×4 mesh of k-points."}, "known_errors": ["This sort of step hasn't been checked against measurements on surfaces.", "A search with twice the effort and another seed led DFT to a form of one of the changed surfaces over 0.1 eV lower in 11 of 46 repeated cases (by up to 1.33 eV). Those repeats were made without any deeper search. On halides, slabs with 1.5 to 2.1 times the atoms changed 12 cases' energies by 0.076 eV on average (2.1% of their mean size), and by at most 0.22. VASP, on the same structures and where it found the same total moments, changed 26 cases' energies by 0.035 eV on average (1.3% of their mean size), and by at most 0.18. A finer k-mesh changed 24 cases' energies by 0.007 eV on average (0.2% of their mean size), and by at most 0.08.", "With two or more ligands on the atom, one search alone can miss a far lower form. ", "Molecules and crystals passed our check of the changes between like cases, against measured or tabulated enthalpies, which include the vibrations that these energies lack. r²SCAN+rVV10's mean errors, with their shares of the enthalpies' mean size, were 0.17 eV (5%) for 19 sublimations of halides, 0.10 eV (9%) for 13 gaseous dimers and adducts, 0.31 eV (33%) for 9 gas reactions that each exchange two to four F for Cl (half of it from InF₃ alone) and 0.33 eV (35%) for 4 reactions that form gaseous acetylacetonates. In the first two groups its values mostly lie above the enthalpies. On r²SCAN+rVV10's structures the four shares were 4, 8, 50 and 52% in HSE06-D3(BJ); 11, 10, 39 and 46% in rev-vdW-DF2; 43, 42, 41 and 53% in RPBE; 4, 5, 35 and 24% in ωB97M-V.", "Energies are electronic ones, extrapolated to no smearing, with no zero-point, thermal or entropy terms and no spin–orbit coupling. They hold for this slab and coverage, and the slab's size wasn't varied for this case.", "These are differences between minima. No barrier was calculated, nor any decomposition of the ligands, and each gas is the one written molecule, though some would condense or form larger ones."], "values": [{"quantity": "energy to take up the last ligand", "definition": "[the surface with 1 THF on its Zr atom] + THF → [the surface with 2 THF on its Zr atom]", "eV": {"r²SCAN+rVV10": -1.48, "HSE06-D3(BJ)": -1.29, "rev-vdW-DF2": -1.15, "RPBE": 0.19, "ωB97M-V": -1.51}, "agreement": "The 4 methods with dispersion agree on the sign, and span 0.36 eV, or 24% of r²SCAN+rVV10's value. RPBE, without dispersion, has the opposite sign to r²SCAN+rVV10."}, {"quantity": "energy for the atom to leave with its ligands", "definition": "[the surface with 2 THF on its Zr atom] → [the surface without its Zr atom and 4 F] + ZrF₄(THF)₂", "eV": {"r²SCAN+rVV10": 3.1, "HSE06-D3(BJ)": 2.68, "rev-vdW-DF2": 2.18, "RPBE": -0.58, "ωB97M-V": 3.13}, "agreement": "The 4 methods with dispersion agree on the sign, and span 0.95 eV, or 31% of r²SCAN+rVV10's value. RPBE, without dispersion, has the opposite sign to r²SCAN+rVV10."}, {"quantity": "energy for the atom to leave as its plain halide", "definition": "[the starting surface] → [the surface without its Zr atom and 4 F] + ZrF₄", "eV": {"r²SCAN+rVV10": 2.1, "HSE06-D3(BJ)": 1.54, "rev-vdW-DF2": 1.21, "RPBE": -0.87, "ωB97M-V": 2.12}, "agreement": "The 4 methods with dispersion agree on the sign, and span 0.91 eV, or 43% of r²SCAN+rVV10's value. RPBE, without dispersion, has the opposite sign to r²SCAN+rVV10."}, {"quantity": "energy of the whole removal from this site", "definition": "[the starting surface] + 2 THF → [the surface without its Zr atom and 4 F] + ZrF₄(THF)₂", "eV": {"r²SCAN+rVV10": 0.13, "HSE06-D3(BJ)": -0.17, "rev-vdW-DF2": -0.44, "RPBE": -1.63, "ωB97M-V": 0.15}, "agreement": "The 4 methods with dispersion disagree on the sign, and span 0.59 eV, at least twice the size of r²SCAN+rVV10's value. RPBE, without dispersion, has the opposite sign to r²SCAN+rVV10."}, {"quantity": "energy of the whole removal from the bulk crystal", "definition": "[one Zr atom's share of the bulk crystal] + 2 THF → ZrF₄(THF)₂", "eV": {"r²SCAN+rVV10": 0.62, "HSE06-D3(BJ)": 0.58, "rev-vdW-DF2": 0.24, "RPBE": -0.38, "ωB97M-V": 0.65}, "agreement": "The 4 methods with dispersion agree on the sign, and span 0.41 eV, or 66% of r²SCAN+rVV10's value. RPBE, without dispersion, has the opposite sign to r²SCAN+rVV10."}], "notes": ["HSE06-D3(BJ), rev-vdW-DF2 and above all RPBE put the prepared surface below the rebuilt one, which shifts their values wherever only one side is rebuilt.", "In the search for the surface with 2 THF on its Zr atom, the learned potential met a form 0.15 eV below its own lowest, in which a ligand was no longer bonded to the reacting atom, and which DFT didn't calculate. That form was passed over, so the state may be metastable.", "With 2 THF, 1 of the surface's own F has gone to a new site, and that state's energy includes this, on which the methods can differ much."], "states": {"about": "All of these are r²SCAN+rVV10's, unless a key names another method. An atom's number is its place in the cell, and a bonded neighbour is any atom within about 1.3 times the sum of the covalent radii. A slab's gap and edges are those of the whole thin slab at its k-points, surface states and underside included, so they aren't the material's own. Where a molecule has no bound empty level, its LUMO is a state of its box. The dipole is the whole cell's, and is positive where its positive end is on top. Numbers differ from state to state. Positions are those of the reacting atom, its ligands and their bonded neighbours, or of the atoms around a vacancy, with the vacuum along +z.", "each": [{"state": "the starting surface", "formula": "Zr₃₃F₁₃₂", "other_starts_relaxed_by_dft_lie_higher_by_eV": [0.06], "bonded_neighbours_Å": {"Zr161": "F164 1.88, F146 2.00, F165 2.04, F162 2.07, F141 2.07, F163 2.08"}, "bonds_that_tie_it_to_the_surface_Å": {"Zr161": [2.0, 2.04, 2.07, 2.07, 2.08]}, "bader_charges_e": {"Zr161": 2.88}, "gap_eV": {"r²SCAN+rVV10": 5.35, "HSE06-D3(BJ)": 6.89}, "band_edges_from_the_vacuum_eV": {"r²SCAN+rVV10": {"highest_filled": -10.2, "lowest_empty": -4.84}, "HSE06-D3(BJ)": {"highest_filled": -11.37, "lowest_empty": -4.48}}, "dipole_e_Å": 0.36, "positions_Å": "F141 9.02 8.54 17.37; F146 10.94 7.50 18.76; Zr161 9.47 8.69 19.39; F162 7.69 9.72 19.18; F163 10.50 10.39 18.79; F164 9.75 8.88 21.24; F165 8.31 7.00 19.41"}, {"state": "the surface with 1 THF on its Zr atom", "formula": "Zr₃₃C₄H₈OF₁₃₂", "other_starts_relaxed_by_dft_lie_higher_by_eV": [0.0, 0.07, 0.07], "bonded_neighbours_Å": {"Zr161": "F162 1.90, F164 1.90, F146 2.11, F141 2.19, F165 2.19, F163 2.33, O166 2.20"}, "bonds_that_tie_it_to_the_surface_Å": {"Zr161": [2.11, 2.19, 2.19, 2.33]}, "ligands'_bonds_to_metal_atoms_Å": ["THF: O166–Zr161 2.20"], "rise_from_its_starting_place_Å": 0.55, "bader_charges_e": {"Zr161": 2.85, "O166": -1.11, "sum over the ligands": 0.14}, "gap_eV": {"r²SCAN+rVV10": 3.25, "HSE06-D3(BJ)": 4.48}, "dipole_e_Å": 0.69}, {"state": "the surface with 2 THF on its Zr atom", "formula": "Zr₃₃C₈H₁₆O₂F₁₃₂", "other_starts_relaxed_by_dft_lie_higher_by_eV": [0.04, 0.21, 0.33], "bonded_neighbours_Å": {"Zr161": "F162 1.92, F146 2.05, F164 2.05, F165 2.09, F141 2.12, O179 2.19, O166 2.24"}, "bonds_that_tie_it_to_the_surface_Å": {"Zr161": [2.05, 2.05, 2.09, 2.12]}, "ligands'_bonds_to_metal_atoms_Å": ["THF: O166–Zr161 2.24", "THF: O179–Zr161 2.19"], "rise_from_its_starting_place_Å": 0.47, "bader_charges_e": {"Zr161": 2.86, "O166": -1.11, "O179": -1.12, "sum over the ligands": 0.26}, "gap_eV": {"r²SCAN+rVV10": 3.72, "HSE06-D3(BJ)": 4.96}, "band_edges_from_the_vacuum_eV": {"r²SCAN+rVV10": {"highest_filled": -7.1, "lowest_empty": -3.39}, "HSE06-D3(BJ)": {"highest_filled": -7.99, "lowest_empty": -3.03}}, "dipole_e_Å": 1.59, "positions_Å": "F141 7.85 9.52 18.89; F146 10.62 7.56 18.49; Zr161 9.49 8.59 19.86; F162 9.07 7.74 21.53; F164 10.31 10.16 18.82; F165 8.24 7.03 19.24; O166 8.98 10.35 21.15; C167 7.73 10.25 21.92; C168 7.15 11.65 21.87; C169 8.39 12.53 21.84; C170 9.29 11.77 20.90; H171 7.10 9.50 21.45; H172 8.00 9.93 22.93; H173 6.57 11.79 20.95; H174 6.49 11.84 22.72; H175 8.84 12.59 22.84; H176 8.20 13.53 21.47; H177 10.36 11.91 21.06; H178 9.05 11.98 19.86; O179 11.42 8.67 20.89; C180 12.50 9.67 20.78; C181 13.44 9.29 21.90; C182 13.38 7.76 21.88; C183 11.92 7.48 21.60; H184 12.04 10.65 20.87; H185 12.95 9.55 19.80; H186 14.44 9.68 21.70; H187 13.09 9.69 22.85; H188 14.01 7.37 21.08; H189 13.70 7.32 22.83; H190 11.77 6.61 20.95; H191 11.31 7.38 22.50"}, {"state": "THF", "formula": "C₄H₈O", "bader_charges_e": {"O1": -1.09}}, {"state": "the surface without its Zr atom and 4 F", "formula": "Zr₃₂F₁₂₈", "other_starts_relaxed_by_dft_lie_higher_by_eV": [0.28], "bonded_neighbours_Å": {"F141": "Zr21 1.88", "F160": "Zr23 1.87", "Zr21": "F141 1.88, F142 1.91, F114 2.12, F111 2.14, F127 2.17, F110 2.21, F128 2.25", "Zr30": "F147 1.87, F128 2.02, F117 2.04, F134 2.04, F139 2.05, F109 2.12", "Zr26": "F148 1.87, F118 2.07, F122 2.08, F120 2.08, F125 2.10, F126 2.15, F121 2.20", "Zr22": "8 F at 2.07 to 2.14"}, "gap_eV": {"r²SCAN+rVV10": 5.56, "HSE06-D3(BJ)": 7.06}, "dipole_e_Å": 0.02, "positions_Å": "Zr21 5.99 9.62 17.95; Zr22 8.85 8.41 15.14; Zr26 12.36 7.21 17.04; Zr30 7.30 5.73 17.91; F141 6.92 10.15 19.50; F160 11.33 11.30 18.92"}, {"state": "ZrF₄(THF)₂", "formula": "ZrC₈H₁₆O₂F₄", "other_starts_relaxed_by_dft_lie_higher_by_eV": [0.01], "bonded_neighbours_Å": {"Zr1": "F5 1.93, F3 1.93, F4 1.95, F2 1.95, O6 2.33, O19 2.33"}, "bader_charges_e": {"Zr1": 2.8, "F2": -0.74, "F3": -0.72, "F4": -0.74, "F5": -0.72, "O6": -1.12, "O19": -1.12}, "homo_lumo_gap_eV": {"r²SCAN+rVV10": 6.28, "HSE06-D3(BJ)": 7.26}, "positions_Å": "Zr1 7.87 10.56 9.27; F2 8.39 9.53 7.69; F3 6.52 9.44 10.05; F4 8.57 11.48 10.84; F5 6.73 11.92 8.51; O6 9.58 11.86 8.36; C7 9.97 11.79 6.96; C8 10.84 13.00 6.74; C9 10.16 14.04 7.63; C10 9.79 13.22 8.86; H11 10.46 10.83 6.81; H12 9.06 11.82 6.35; H13 11.86 12.81 7.09; H14 10.89 13.30 5.69; H15 9.26 14.41 7.15; H16 10.79 14.88 7.89; H17 8.87 13.54 9.35; H18 10.60 13.17 9.59; O19 9.32 8.97 10.16; C20 9.60 7.70 9.51; C21 10.24 6.85 10.58; C22 9.48 7.29 11.83; C23 9.37 8.79 11.61; H24 8.66 7.28 9.16; H25 10.23 7.91 8.65; H26 10.15 5.78 10.37; H27 11.31 7.09 10.67; H28 9.99 7.05 12.76; H29 8.49 6.84 11.85; H30 10.24 9.34 11.98; H31 8.47 9.23 12.03"}, {"state": "ZrF₄", "formula": "ZrF₄", "bonded_neighbours_Å": {"Zr1": "F5 1.90, F3 1.90, F2 1.90, F4 1.90"}, "bader_charges_e": {"Zr1": 2.75, "F5": -0.69}}]}, "run_times": ["r²SCAN+rVV10 relaxation in our DFT code, with the learned potential PET-MAD choosing the steps, 14 runs (160 to 191 atoms): 61 to 428 s each on 16 vCPUs (AMD EPYC, AMD EPYC 9755, Intel Xeon).", "r²SCAN+rVV10 single point in our DFT code, with a search for lower electronic states, 14 runs (160 to 191 atoms): 142 to 637 s each on 16 vCPUs (AMD EPYC, AMD EPYC 9755, Intel Xeon, Intel Xeon 6975P-C, Intel Xeon Platinum 8259CL).", "search for low forms with the learned potential PET-MAD and D3(BJ), 7 runs (160 to 191 atoms): 2,609 to 4,687 s each on 16 vCPUs (AMD EPYC, Intel Xeon).", "search for low forms with the learned potential PET-MAD and D3(BJ) (165 atoms): 3,458 s on 32 vCPUs (AMD EPYC).", "rev-vdW-DF2 single point in our DFT code, with a search for lower electronic states, 5 runs (160 to 191 atoms): 93 to 252 s each on 16 vCPUs (AMD EPYC, AMD EPYC 9755, Intel Xeon).", "RPBE single point in our DFT code, with a search for lower electronic states, 5 runs (160 to 191 atoms): 77 to 146 s each on 16 vCPUs (AMD EPYC, AMD EPYC 9755, Intel Xeon).", "HSE06-D3(BJ) single point in our DFT code, with a search for lower electronic states, 3 runs (165 to 191 atoms): 23 to 31 s each on one H100.", "ωB97M-V single point in our DFT code, with a search for lower electronic states, 3 runs (165 to 191 atoms): 79 to 90 s each on one H100.", "search for a molecule's low forms with the learned potential OrbMol-v2, 3 runs (5 to 31 atoms): 13 to 105 s each on 8 vCPUs (AMD EPYC, Intel Xeon).", "r²SCAN+rVV10 relaxation of a molecule in our DFT code, with the learned potential OrbMol-v2 choosing the steps, 4 runs (5 to 31 atoms): 16 to 307 s each on 16 vCPUs (AMD EPYC, Intel Xeon).", "r²SCAN+rVV10 single point of a molecule in our DFT code, with a search for lower electronic states, 2 runs (5 to 13 atoms): 41 to 44 s each on 8 vCPUs (AMD EPYC).", "rev-vdW-DF2 single point of a molecule in our DFT code, with a search for lower electronic states, 2 runs (5 to 13 atoms): 20 to 26 s each on 8 vCPUs (AMD EPYC).", "RPBE single point of a molecule in our DFT code, with a search for lower electronic states, 2 runs (5 to 13 atoms): 12 to 13 s each on 8 vCPUs (AMD EPYC).", "HSE06-D3(BJ) single point of a molecule in our DFT code, with a search for lower electronic states (13 atoms): 38 s on 8 vCPUs (AMD EPYC).", "a run of our DFT code that needed more memory (13 atoms): 41 s on 8 vCPUs (AMD EPYC).", "ωB97M-V single point of a molecule in our DFT code, with a search for lower electronic states, 2 runs (5 to 13 atoms): 14 to 18 s each on one H200.", "HSE06-D3(BJ) single point in our DFT code, with a search for lower electronic states, 2 runs (160 atoms): 21 to 22 s each on one H200.", "ωB97M-V single point in our DFT code, with a search for lower electronic states, 2 runs (160 atoms): 59 to 61 s each on one H200.", "r²SCAN+rVV10 single point of a molecule in our DFT code, with a search for lower electronic states, 2 runs (31 atoms): 120 to 137 s each on 16 vCPUs (AMD EPYC, Intel Xeon).", "rev-vdW-DF2 single point of a molecule in our DFT code, with a search for lower electronic states (31 atoms): 70 s on 16 vCPUs (Intel Xeon).", "RPBE single point of a molecule in our DFT code, with a search for lower electronic states (31 atoms): 26 s on 16 vCPUs (AMD EPYC).", "HSE06-D3(BJ) single point of a molecule in our DFT code, with a search for lower electronic states (31 atoms): 294 s on 16 vCPUs (Intel Xeon).", "ωB97M-V single point of a molecule in our DFT code, with a search for lower electronic states (31 atoms): 449 s on 16 vCPUs (Intel Xeon).", "HSE06-D3(BJ) single point of a molecule in our DFT code, with a search for lower electronic states (5 atoms): 12 s on one H200.", "r²SCAN+rVV10 single point of the bulk crystal in our DFT code, with a search for lower electronic states (30 atoms): 18 s on 16 vCPUs (AMD EPYC).", "rev-vdW-DF2 single point of the bulk crystal in our DFT code, with a search for lower electronic states (30 atoms): 11 s on 16 vCPUs (AMD EPYC).", "RPBE single point of the bulk crystal in our DFT code, with a search for lower electronic states (30 atoms): 10 s on 16 vCPUs (AMD EPYC).", "HSE06-D3(BJ) single point of the bulk crystal in our DFT code, with a search for lower electronic states (30 atoms): 23 s on one H200.", "ωB97M-V single point of the bulk crystal in our DFT code, with a search for lower electronic states (30 atoms): 36 s on one H200."]}